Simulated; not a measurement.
{"formula": "W6PCl17", "space_group": "C2", "property": "refractive index and optical absorption", "method": {"name": "r²SCAN+U+rVV10 by independent particles, moved to HSE06's gap, without excitons, local fields, phonons or spin–orbit coupling", "program": "dft", "known_error": "We have no test on magnets, and in our tests on 54 other crystals with direct gaps over 1.2 eV, it missed the refractive index measured below the gap by 3% on average."}, "notes": ["Those differ slightly, which adds to the error of any difference between the runs, and can by itself fail a check.", "In a magnet one shift for all transitions is crude, and those within an ion's own shell, which colour many such crystals, are missing. Local fields would lower the index and the absorption most for light polarised perpendicular to its chains. If p, d or f levels of W form a band edge, spin–orbit coupling mixes them, which can brighten a weak or forbidden transition, though not one that parity forbids.", "Spin–orbit coupling, which is left out, may change the gap and this spectrum.", "The onsets share the error of HSE06's gap. In our one test on a magnet of a 4d or 5d metal HSE06's gap was about 2 eV wider than the measured one, and in 44 magnetic insulators of 3d metals it missed by 0.7 eV on average.", "The remaining notes are on the crystal's structure and ground state.", "The crystal's structure is within 0.1 Å of space group Imm2.", "The magnetic orders were compared without spin–orbit coupling, which is strong on W, and can change which is lowest.", "r²SCAN+U+rVV10 can choose the wrong magnetic order, or give one to a crystal that really has none.", "With a U, an order of the d orbitals can distort a crystal far more than it really does."], "caution": "Some of these results are doubtful; see the notes after them.", "structure": {"cell": {"a": 17.694, "b": 9.91, "c": 7.013, "beta": 113.08}, "sites": [["W", "4c", 0.0003, 0, 0.2308], ["W", "4c", 0.0871, 0.4127, 0.088], ["W", "4c", 0.1509, 0.1382, 0.1486], ["P", "2a", 0, 0.1921, 0], ["Cl", "2a", 0, 0.816, 0], ["Cl", "2b", 0, 0.1617, 0.5], ["Cl", "2b", 0, 0.8321, 0.5], ["Cl", "4c", 0.0005, 0.5162, 0.7531], ["Cl", "4c", 0.1477, 0.9683, 0.3961], ["Cl", "4c", 0.1479, 0.9699, 0.8978], ["Cl", "4c", 0.1682, 0.3054, 0.42], ["Cl", "4c", 0.1684, 0.3078, 0.9147], ["Cl", "4c", 0.1726, 0.6023, 0.1712], ["Cl", "4c", 0.2075, 0.6198, 0.7059]], "relaxed_in": "r²SCAN+U+rVV10 (U = 3 eV on W)", "starting_structure": "a calculated one from the Materials Project"}, "values": {"refractive_index_at_long_wavelengths": 2.36, "electronic_permittivity": 5.58, "refractive_index_at_589_nm": 2.65, "refractive_index_at_589_nm_by_polarisation": {"along c": 2.31, "along b": 2.66, "perpendicular to the bc plane": 2.94}, "birefringence_at_long_wavelengths": 0.393, "birefringence_at_589_nm": 0.63, "abbe_number": null, "onset_of_direct_absorption_at_1_per_μm_eV": 1.51, "onset_above_band_gap_eV": 0.01, "onset_of_direct_absorption_at_10_per_μm_eV": 1.85, "direct_absorption_at_589_nm_per_μm": 3.3, "efficiency_of_an_ideal_solar_cell_0.5_μm_thick_by_direct_absorption_percent": 30.8}, "ground_state": {"method": "r²SCAN+U+rVV10", "program": "dft", "energy_above_hull_meV_per_atom": 137, "magnetic_order": "antiferromagnetic"}, "notes_on_the_results": {"notes": ["Every transition is moved up by 0.31 eV, which makes the least direct gap 1.50 eV, as in HSE06. That is also its band gap.", "The transition across r²SCAN+U+rVV10's least direct gap is forbidden or nearly so: its Kane energy 2|p|²/m is under 0.01 eV. The first transition at that point whose mean Kane energy is 1 eV or more lies 2.92 eV higher.", "The polarisations' onsets lie close together: their spread, from where one reaches 1 per μm to where all do, is 0.03 eV.", "Up to 8 eV, the mean ε₂, smoothed, has peaks of 1.6 at 1.9 eV, 3.0 at 2.5 eV, 3.7 at 4.8 eV and 3.9 at 5.7 eV.", "Light of 589 nm lies above the direct gap, so the index there is the real part of a complex one, which we haven't tested and which can change fast with the wavelength. The mean index rises by 0.0643 from 656 to 486 nm, for an Abbe number of 25.9, which doesn't count, since the crystal absorbs at or near those wavelengths.", "Sunlight (AM1.5G) offers 29.2 mA/cm² above the band gap of 1.49 eV, of which a film 500 nm thick on a mirror, with no reflection at its front, absorbs 28.0. With only the radiative loss of a perfect absorber with that gap, a film's efficiency would be 30.8%.", "The remaining notes are on the crystal's structure and ground state.", "The crystal's relaxation began in space group Imm2 with 24 atoms in the primitive cell, and didn't keep that symmetry.", "The lowest calculated mixture of competing phases rests on the fitted energy of W, with which that metal's compounds are usually off by 0.1 eV for each of its atoms, and seldom by over 0.3. Alloys and other metal-rich compounds of W are left out in r²SCAN+U+rVV10, and one of them might lower the mixture.", "The gap in r²SCAN+U+rVV10 may be too narrow, but a U on Mo or W can also open a gap in a crystal that is really a metal.", "A U works against bonds between atoms of Mo or W, and favours moments in their place: in our tests with r²SCAN, it removed the pairs of MoO₂'s measured structure, and took the real La₂Mo₂O₇ from 9 to 67 meV per atom above the hull. Here such atoms have moments and lie near enough to bond, so those moments, the structure and any gap may be false, and the crystal may seem more stable than it is."]}, "run_times": {"this_property": ["HSE06 single point with band energies (48 atoms, 4 k-points, bands at 9 k-points, spin-polarised): 5.9 min on 32 vCPUs (AMD EPYC).", "PBEsol+U single point, 2 runs (48 atoms, 4 k-points, spin-polarised): 25 to 29 s each on 4 vCPUs (AMD EPYC).", "PBEsol+U search for the lowest filling of the orbitals (48 atoms, 4 k-points, spin-polarised, light settings): 2.9 min on 4 vCPUs (AMD EPYC).", "HSE06 single point with band energies (48 atoms, 4 k-points, bands at 9 k-points, spin-polarised): 38 min on 32 vCPUs (AMD EPYC).", "r²SCAN+U+rVV10 single point with independent-particle optics (48 atoms, 48 k-points, 267 empty bands, spin-polarised): 2.9 h on 32 vCPUs (AMD EPYC).", "r²SCAN+U+rVV10 single point with independent-particle optics (48 atoms, 48 k-points, 1 k-point for the optics, 129 empty bands, spin-polarised): 11 min on 16 vCPUs (AMD EPYC).", "Together these used 120 vCPU-hours."]}}